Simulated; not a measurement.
{"step": "W(OH)F4* → WOF4* + H*", "face": "tetragonal WSi₂(112)", "about": "Part of a network of reactions for the thermal atomic layer deposition of WSi2 on itself. The slab was cut from the crystal at rev-vdW-DF2's lattice (a = 3.226, c = 7.858 Å), and is 8.4 Å thick, with its lowest 57% of atoms held and Si outermost. In rev-vdW-DF2 it had the lowest surface energy of 19 endings of 9 low-index faces that aren't polar, each in its smallest cell, at chemical potentials midway between those of the film's equilibria with its two neighbouring solids. In rev-vdW-DF2's tests of this slab with Cl, CO and an adatom, a finer k-mesh than the energies' moved an energy of adsorption by up to 0.005 eV (0.3%), a wider cell (where the site was the same) by 0.04 eV (2.4%), and more held layers by 0.09 eV (5.5%), where the percentages are of those energies' mean size. Its outer atoms shift off their symmetric places, in patterns that lie within 0.02 eV a cell of one another. The film is taken to be this form of the crystal, though it may grow in another, or be amorphous.", "method": "Plane-wave PAW DFT in our DFT code. rev-vdW-DF2 made the structures and vibrations, from starts that learned potentials proposed, and r²SCAN+rVV10, optB88-vdW and RPBE are single points on those structures. optB88-vdW is close kin to rev-vdW-DF2, so their agreement shows little, and RPBE has no dispersion, so it binds large fragments too weakly. A star marks what is adsorbed. Each fragment is alone in its cell on a clean face, where a film that grows is crowded and rough. Energies are electronic, with no zero-point energy unless they say so. The slab is W24Si60, with its lowest 48 atoms held, in a cell of 1.24 nm² by 25 Å, with a dipole correction. Its k-mesh is 2×2 shifted for structures and 3×3 for energies, which are extrapolated from a Gaussian smearing of 0.2 eV. Each energy had a search for lower electronic states. rev-vdW-DF2's also tested for a magnet, and the other methods have spin only where it found one. Wavenumbers are with the slab held still, so by the reduced mass the stretch of a bond to one of its atoms is too low, by up to about half where that atom is much the lighter. Reactants and products are each at their lowest found, and apart, from runs that aren't among those timed here. For a metal complex that any cycle doses, a whole silane, H2, O2, O3 and N2O, that is only among the forms in which it lands from the gas. Atoms count as bonded within 1.22 times the sum of their covalent radii plus 0.1 Å, and hollows of different stacking aren't told apart.", "search": "The learned potential PET-MAD began 54 scans and 120 guesses with the bonds half made, and refined the lowest, which it also tried at 72 other places. Another learned potential climbed from 32 copies of the lowest tops. DFT tried 4 of the lowest paths, and a lower one may exist. Moves between sites and conformers are taken to be faster than the step. One calculator jumped between all these structures, which is the likely cause of any warning on its trajectory's energy. This is a second and harder search, whose top is given in place of the first one's.", "known_errors": ["Against 15 barriers of small molecules on Ru, Rh, Ir and NiAl, derived from measurements (three are those of functionals that match molecular beams, one of them RPBE), the mean absolute error was 0.41 eV (46% of the mean size) in rev-vdW-DF2, 0.50 (55%) in r²SCAN+rVV10, 0.35 (39%) in optB88-vdW and 0.16 (18%) in RPBE. On average rev-vdW-DF2 put the 7 from the gas 0.56 eV (77%) too low, the 5 splittings on the surface 0.29 eV (31%) too low and the 3 recombinations 0.28 eV (22%) too high. In rev-vdW-DF2, 29 differences between them of over 0.2 eV (0.87 on average) were 58% off, and 86% had the right sign. So rev-vdW-DF2 missed our pass mark (0.2 eV and 25%, with differences under 50% off and 85% right in sign). RPBE met it. Trends between faces are barely tested. No measured case had a halogen, a precursor or a large ligand, or was on Mo or a silicide.", "In all 26 whole reactions that were checked against tabulated enthalpies (of metal halides, carbonyls and RuO₄), all four methods put the way from the gaseous precursor to the film too far uphill, by a mean 1.6 to 1.9 eV a molecule (47% to 57% of the mean size). Their spread doesn't show this error, and how it's shared among the steps is unknown.", "A random 162 steps were searched again on PET-MAD alone, about three times as hard and from another seed. In rev-vdW-DF2 its top was over 0.1 eV lower (about 14% of a typical barrier) in 24, and that much higher in 11. Only 10 of the lower ones were converged saddles that lead to the products, and those were at most 0.5 eV lower.", "As a test of the program alone, VASP made r²SCAN+rVV10 single points on the same structures for 1099 steps of smaller fragments without spin. Its barriers differed from our DFT code's by a mean 0.004 eV (0.6% of their mean size), and by at most 0.03."], "outcome": "The top is a saddle that was converged on DFT's forces, with a negative curvature along its mode. DFT relaxations from its two sides gave the structures before and after it. Those could stop at 0.05 eV/Å, so either may be a shelf and no true minimum.", "top_above_the_reactants_eV": {"rev-vdW-DF2": 0.99, "r²SCAN+rVV10": 1.12, "optB88-vdW": 1.03, "RPBE": 1.1, "range": "0.13 eV, 12% of their mean size (0.13 eV without RPBE)"}, "reaction_energy_eV": {"rev-vdW-DF2": 0.23, "r²SCAN+rVV10": 0.53, "optB88-vdW": 0.12, "RPBE": -0.45, "range": "0.98 eV, 295% of their mean size (0.41 eV without RPBE)", "signs": "differ, but only by RPBE's"}, "rates": {"about": "By transition-state theory, at kT/h over the highest in free energy of the top and the two sides, with no tunnelling, diffusion or count of equivalent paths. Where two fragments meet, a constant is per site, and is to be multiplied by both coverages. The adsorbate's atoms vibrate harmonically on a rigid slab, with imaginary modes and those under 50 cm⁻¹ raised to that, which understates the entropy of what is loosely bound.", "°C": [200, 300, 400], "forward": {"rev-vdW-DF2_zero_point_change_to_the_top_eV": -0.18, "rev-vdW-DF2_prefactor_over_the_top_at_300_°C_per_s": "8.2e+12", "log10_rate_constant_per_s": {"rev-vdW-DF2": [4.3, 5.8, 6.9], "r²SCAN+rVV10": [2.8, 4.6, 5.9], "optB88-vdW": [3.8, 5.4, 6.6], "RPBE": [3.0, 4.8, 6.0], "range": [1.5, 1.2, 1.0], "range_without_RPBE": [1.5, 1.2, 1.0]}}, "backward": {"rev-vdW-DF2_zero_point_change_to_the_top_eV": -0.09, "rev-vdW-DF2_prefactor_over_the_top_at_300_°C_per_s": "3.9e+11", "log10_rate_constant_per_s": {"rev-vdW-DF2": [4.4, 5.7, 6.6], "r²SCAN+rVV10": [6.2, 7.2, 7.9], "optB88-vdW": [2.8, 4.4, 5.5], "RPBE": [-4.0, -1.2, 0.7], "range": [10.2, 8.4, 7.2], "range_without_RPBE": [3.4, 2.8, 2.4]}}}, "in_rev-vdW-DF2": {"apart": {"W(OH)F4*": "W to 2 Si and 1 W; F to 1 Si; O to 1 Si", "WOF4*": "W to 1 Si", "H*": "H to 1 Si"}, "along_the_path": {"before": {"eV_against_the_top_on_the_structures_mesh": -0.52, "parting_O6–H7_Å": 0.98, "bonded": "W to 2 Si and 1 W; F to 1 Si (×2); O to 1 Si"}, "top": {"eV_against_the_top_on_the_structures_mesh": 0.0, "parting_O6–H7_Å": 1.3, "bonded": "W to 2 Si and 1 W; F to 1 Si (×2); O to 1 Si; H to 1 Si"}, "after": {"eV_against_the_top_on_the_structures_mesh": -1.34, "parting_O6–H7_Å": 3.2, "bonded": "W to 3 Si and 1 W; F to 1 Si (×2); O to 1 Si; H to 1 Si"}}, "at_the_top": {"bonds_to_the_slab_Å": {"W1–Si(s)": [2.57, 3.04], "W1–W(s)": [2.67], "F4–Si(s)": [1.74], "F5–Si(s)": [1.73], "O6–Si(s)": [1.75], "H7–Si(s)": [1.81]}, "own_bonds_Å": {"W1–F2": 1.88, "W1–F3": 1.89, "W1–F4": 2.38, "W1–F5": 2.28, "W1–O6": 1.98}, "bader_charge_e": -2.03, "bader_charges_e": {"W1": 1.96, "F2": -0.58, "F3": -0.63, "F4": -0.85, "F5": -0.84, "O6": -1.24, "H7": 0.15}, "work_function_eV": {"clean": 4.63, "with_it": 5.16}, "d_band_centre_of_the_bonded_atoms_when_clean_eV": -0.31, "largest_move_of_a_slab_atom_Å": 0.65, "wavenumbers_cm-1": "1268i 43 90 103 125 147 158 168 174 185 242 259 309 465 478 526 602 620 632 863 1050", "structure_Å": "W1 0.00 0.00 1.50; F2 -0.40 0.69 3.20; F3 1.24 -1.36 1.93; F4 -1.18 2.06 1.35; F5 1.55 1.66 1.71; O6 -1.22 -1.55 1.50; H7 -0.75 -2.67 1.04; W(s) 0.04 0.40 -1.15; Si(s) -1.91 -0.89 0.03; Si(s) 1.82 1.94 0.02; Si(s) -0.91 2.63 -0.28; Si(s) -0.83 -3.73 -0.42"}}, "notes": ["WOF4* is taken as it lands from the gas, with no full bond from its W to the slab. A form with one may be much lower, and may be the one in which it lands on another face."], "notes_on_the_results": {"doubts": ["The minimum just after the top lies 0.56 eV below the products apart, so the way back from there is that much higher."]}, "run_times": ["a search for a fragment's poses with the learned potential PET-MAD (91 atoms): 4,888 s on 16 vCPUs (Intel Xeon Platinum 8259CL).", "a search for a step's saddles with the learned potential PET-MAD (91 atoms): 2,025 s on 16 vCPUs (Intel Xeon 6975P-C).", "rev-vdW-DF2 search for a saddle and its ends in our DFT code, with the learned potential PET-MAD choosing the steps, 2 runs (91 atoms): 1,469 to 6,771 s each on 16 vCPUs (Intel Xeon 6975P-C).", "rev-vdW-DF2 relaxation of a slab in our DFT code (84 atoms): 26 s on 16 vCPUs (AMD EPYC).", "rev-vdW-DF2 single point on a slab in our DFT code, with a search for lower electronic states, 3 runs (84 to 91 atoms): 16 to 417 s each on 16 vCPUs (AMD EPYC, AMD EPYC 9755).", "r²SCAN+rVV10 single point on a slab in our DFT code, with a search for lower electronic states, 2 runs (84 to 91 atoms): 82 to 283 s each on 16 vCPUs (AMD EPYC, Intel Xeon Platinum 8488C).", "optB88-vdW single point on a slab in our DFT code, with a search for lower electronic states, 2 runs (84 to 91 atoms): 29 to 64 s each on 16 vCPUs (AMD EPYC, AMD EPYC 9755).", "RPBE single point on a slab in our DFT code, with a search for lower electronic states, 2 runs (84 to 91 atoms): 19 to 47 s each on 16 vCPUs (AMD EPYC, AMD EPYC 9755).", "searches for saddles and their ends with a learned potential, and not DFT (91 atoms): 29 s on one shared H100.", "rev-vdW-DF2 force constants of an adsorbate by finite differences in our DFT code, 2 runs (91 atoms): 642 to 920 s each on 16 vCPUs (AMD EPYC 9755)."]}